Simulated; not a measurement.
{"formula": "Ba8AgAu2P", "space_group": "P2/m", "property": "magnetic ground state among collinear orders", "method": {"name": "r²SCAN", "program": "dft", "known_error": "On metals with no moment on V to Ni or in an f shell in our tests, it told rightly whether a magnet has a net moment or is an antiferromagnet in 4 of 7, gave moments to 7 of 18 that have no magnetic order, and made weak magnets' moments several times too large. Its competing phases and elements may have used any of our builds. Put on one zero, their energies agreed within 0.13 meV per atom in nine of ten, but about one magnetic run in fifty ended in another state."}, "notes": ["The values with spin–orbit coupling rest on a further run, with no atom moved and the spins started along c. All the others leave it out.", "The polarisation is averaged over about 0.1 eV."], "caution": "Some of these results are doubtful; see the notes after them.", "values": {"magnetic_order": "ferromagnetic", "kind_of_order_is_decided_in_this_method": false, "net_moment_μB_per_formula_unit": 0.59, "magnetisation_T": 0.012, "spin_polarisation_at_fermi_level_percent": 2, "with_spin_orbit": {"net_spin_moment_μB_per_formula_unit": 0.06}, "without_it_on_the_same_k_points": {"net_spin_moment_μB_per_formula_unit": 0.22}, "list_of_orders": [{"order": "parallel spins", "energy_meV_per_magnetic_atom": 0}, {"order": "no moments", "energy_meV_per_magnetic_atom": 11.4}]}, "structure": {"cell": {"a": 7.737, "b": 9.569, "c": 7.96, "beta": 90.68}, "sites": [["Ba", "2m", 0.2806, 0, 0.3296], ["Ba", "2n", 0.2689, 0.5, 0.306], ["Ba", "4o", 0.2221, 0.262, 0.8203], ["Ag", "1a", 0, 0, 0], ["Au", "2l", 0.5, 0.2565, 0.5], ["P", "1b", 0, 0.5, 0]], "relaxed_in": "r²SCAN", "starting_structure": "a calculated one from the Alexandria database"}, "ground_state": {"method": "r²SCAN", "program": "dft", "energy_above_hull_meV_per_atom": 35}, "notes_on_the_results": {"notes": ["By their coarse meshes of k-points, the list's energies can be several meV off.", "The magnetic order is undecided, since no order with opposed spins was tried. The values are for parallel spins. The moment lies between the atoms. DFT often gives a metal weak moments that the real one lacks, so this one's may not be real.", "This is the lowest state found from two collinear starts. The list's distances and energies, per Au, are from rougher runs with fewer k-points, on the structure relaxed from parallel spins. With the two compared states relaxed and with the full k-points, the best other state lies 8.8 meV per Au higher. Most of the moment lies outside the spheres of the atoms that count as magnetic, so these energies aren't couplings between those atoms' spins.", "Its states at the Fermi level have no value with spin–orbit coupling, since the ground state and the further runs with it and without it don't all have the same net moment, which may or may not be the coupling's doing."]}}